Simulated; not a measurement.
{"formula": "C6H18MnN4Se3Sn", "space_group": "P-1", "property": "band gap", "method": {"name": "HSE06, without phonons or spin–orbit coupling, but for the values that name the coupling", "program": "dft", "known_error": "In our tests on eight chalcogenides of divalent manganese, HSE06 missed the measured gap by 0.3 eV on average, and was about 1 eV too narrow in the one oxide."}, "notes": ["Excitations within a partly filled d shell can absorb light far below this gap.", "That is with the moments along c, and is only an estimate, since a magnet's band edges may be other states in the two methods.", "Coordinates of k are in the reciprocal axes of the conventional cell.", "The remaining notes are on the crystal's structure and ground state.", "r²SCAN+rVV10 can choose the wrong magnetic order, or give one to a crystal that really has none."], "values": {"band_gap_eV": 2.51, "gap_type": "indirect, but nearly direct", "valence_top_at": "Γ", "conduction_bottom_at": "zone-boundary point k = (0, 0, 0.5)", "least_direct_gap_eV": 2.52, "least_direct_gap_at": "Γ", "band_gap_with_spin_orbit_eV": 2.51}, "structure": {"cell": {"a": 7.692, "b": 8.119, "c": 12.379, "alpha": 96.93, "beta": 105.54, "gamma": 107.49}, "sites": [["N", "2i", 0.0369, 0.1814, 0.2324], ["N", "2i", 0.2268, 0.8294, 0.643], ["N", "2i", 0.3333, 0.642, 0.8125], ["N", "2i", 0.3437, 0.1568, 0.795], ["H", "2i", 0.0206, 0.2481, 0.5054], ["H", "2i", 0.0249, 0.9518, 0.5899], ["H", "2i", 0.0665, 0.0666, 0.2277], ["H", "2i", 0.108, 0.2539, 0.1854], ["H", "2i", 0.1116, 0.4125, 0.3546], ["H", "2i", 0.1196, 0.554, 0.5923], ["H", "2i", 0.2107, 0.5339, 0.7957], ["H", "2i", 0.2531, 0.2815, 0.3984], ["H", "2i", 0.2302, 0.1989, 0.7941], ["H", "2i", 0.2557, 0.1908, 0.6264], ["H", "2i", 0.3013, 0.6569, 0.5349], ["H", "2i", 0.3519, 0.9724, 0.5333], ["H", "2i", 0.418, 0.5064, 0.6876], ["H", "2i", 0.4316, 0.6296, 0.8818], ["H", "2i", 0.4606, 0.2462, 0.8577], ["H", "2i", 0.4572, 0.2632, 0.2644], ["H", "2i", 0.5075, 0.2575, 0.6877], ["H", "2i", 0.5133, 0.9691, 0.6645], ["Mn", "2i", 0.2844, 0.896, 0.8439], ["Sn", "2i", 0.0999, 0.7088, 0.0974], ["C", "2i", 0.0283, 0.8177, 0.5859], ["C", "2i", 0.1068, 0.2762, 0.3532], ["C", "2i", 0.2569, 0.6619, 0.6122], ["C", "2i", 0.3712, 0.1567, 0.6809], ["C", "2i", 0.3723, 0.9789, 0.6254], ["C", "2i", 0.4013, 0.6335, 0.7121], ["Se", "2i", 0.0814, 0.7542, 0.2939], ["Se", "2i", 0.2349, 0.4567, 0.0574], ["Se", "2i", 0.2905, 0.9867, 0.0537]], "relaxed_in": "r²SCAN+rVV10", "starting_structure": "a measured one from the Crystallography Open Database"}, "ground_state": {"method": "r²SCAN+rVV10", "program": "dft", "energy_above_hull_meV_per_atom": 74, "band_gap_eV": 1.5, "band_gap_with_spin_orbit_eV": 1.5, "magnetic_order": "antiferromagnetic"}, "notes_on_the_results": {"notes": ["At their nearest, the two edges' k-points lie 0.27 Å⁻¹ apart.", "Spin–orbit coupling doesn't change the gap in r²SCAN+rVV10 on this structure, and so is taken not to change HSE06's."]}, "run_times": {"this_property": ["HSE06 single point with band energies (66 atoms, 18 k-points, bands at 6 k-points, spin-polarised): 2.3 min on 32 vCPUs (AMD EPYC)."]}}